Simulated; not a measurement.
{"formula": "Rb3Ce3ThSe8", "space_group": "R-3m", "property": "magnetic ordering temperature, exchange couplings and magnons", "method": {"name": "r²SCAN+rVV10 fit to collinear orders' energies, with a classical Monte Carlo", "program": "The DFT code and UppASD 6.0.2", "known_error": "Our tests had too few crystals with such spins to give its error."}, "notes": ["These values belong to the calculated collinear order, which may well not be the real one, and another order would have others.", "The Curie–Weiss temperature is much rougher than an ordering temperature, and can have the wrong sign where couplings compete.", "With the same couplings, quantum spins S would have mean-field and Curie–Weiss temperatures (S + 1)/S times as large as these classical ones.", "The remaining notes are on the crystal's structure and ground state.", "r²SCAN leaves the 4f electron of trivalent Ce at the Fermi level, which can make an insulator a metal. A partly filled 4f shell has several states in r²SCAN, and a calculation can end in one that is up to 0.1 eV per atom above the lowest.", "r²SCAN+rVV10 can choose the wrong magnetic order, or give one to a crystal that really has none."], "caution": "Some of these results are doubtful; see the notes after them.", "structure": {"cell": {"a": 8.718, "c": 23.907}, "sites": [["Rb", "9d", 0.5, 0, 0.5], ["Ce", "9e", 0.5, 0, 0], ["Th", "3a", 0, 0, 0], ["Se", "6c", 0, 0, 0.2662], ["Se", "18h", 0.1631, 0.8369, 0.0659]], "relaxed_in": "r²SCAN+rVV10", "starting_structure": "a calculated one from the Alexandria database"}, "values": {"curie_temperature_K": null}, "ground_state": {"method": "r²SCAN+rVV10", "program": "dft", "energy_above_hull_meV_per_atom": 22, "magnetic_order": "ferrimagnetic", "kind_of_order_is_decided_in_this_method": false}, "notes_on_the_results": {"notes": ["Those differ slightly, which adds to the error of any difference between the runs, and can by itself fail a check.", "The fit is too poor for any of the figures below to be given as a value. Such a misfit comes from couplings of more than two spins, from orbitals that are filled differently in different orders, or from longer couplings than could be fitted.", "The couplings are from the energies of collinear orders, with the relaxed crystal held. 11 runs were made, in cells of up to 30 atoms, of which 1 is left out, for moments that changed their sizes or directions. The k-meshes have 18 to 50 points.", "They are fitted to E = −Σ J e·e over pairs of unit vectors, so a positive J favours parallel spins. There are 5 couplings, out to 8.7 Å, which take in those of longer bonds. Of the couplings, 4 are too small to tell from none, and taken as none. The fit misses the energies by 0.17 meV per spin, where those energies span 0.79 meV per spin. The spins are Ce 1.0 μB, by the orders' net moments. Spin–orbit coupling is left out, and the functional describes the f moments of Ce badly, so what follows may be far from the truth.", "The chief couplings in meV, each with the first atom's number of such neighbours: Ce–Ce −0.35 (2 at 8.72 Å).", "All of one atom's couplings add up to: Ce −0.70 meV.", "Cooled in UppASD, the model ends in a spiral or canted state, 0.69 meV per spin below this order. In that state the Ce–Ce pairs at 8.72 Å that are parallel in this order have a mean cosine of −0.98.", "In a classical Monte Carlo (UppASD) it is disordered even at a twenty-fifth of the 2.7 K of mean field, so no ordering temperature or magnons are given. Its couplings of over a twentieth of the strongest join the spins only into chains. The Curie–Weiss temperature is −2.7 K for these classical spins.", "The remaining notes are on the crystal's structure and ground state.", "The magnetic order is undecided, since the lowest states are too close to rank with confidence.", "Beside the open 4f shell of trivalent Ce, the gap in r²SCAN+rVV10 usually opens at the 4f levels, and one of this size was typically a third of HSE06's in our tests."]}, "run_times": {"this_property": ["r²SCAN+rVV10 single point, 10 runs (spin-polarised): from 61 s (30 atoms, 25 k-points) to 33 min (30 atoms, 18 k-points) on 16 vCPUs, summing to 77 min.", "r²SCAN+rVV10 single point (30 atoms, 18 k-points, spin-polarised): 38 s on 16 vCPUs (AMD EPYC).", "UppASD, classical Heisenberg Monte Carlo temperature scan with the model's ground state (3 spins and 3 couplings per cell, supercells of some thousands of spins): 29 s on 16 vCPUs (AMD EPYC).", "Together these used 21 vCPU-hours."]}}